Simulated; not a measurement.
{"formula": "K3Na2RhF9", "space_group": "C2/m", "property": "altermagnetism and spin splitting", "method": {"name": "r²SCAN", "program": "dft", "known_error": "Its classing of a given order agreed with a second analysis for all 137 antiferromagnets in our tests, so it is as sure as the calculated order and structure."}, "notes": ["These values belong to the calculated collinear order, which may well not be the real one, and another order would have others.", "In the calculated order, spins are opposed in half of the Rh–Rh pairs at 5.97 Å and in all at 6.02 Å. The real crystal's pattern can be another.", "The remaining notes are on the crystal's structure and ground state.", "r²SCAN can choose the wrong magnetic order, or give one to a crystal that really has none."], "caution": "The crystal's structure or ground state is in some doubt; see the notes after the results.", "values": {"is_altermagnet": false, "largest_spin_moment_within_a_sphere_μB": 0.58}, "structure": {"cell": {"a": 10.313, "b": 6.016, "c": 7.394, "beta": 90.57}, "sites": [["K", "2a", 0, 0, 0], ["K", "4i", 0.3296, 0, 0.7392], ["Na", "4i", 0.3337, 0, 0.1736], ["Rh", "2c", 0, 0, 0.5], ["F", "2b", 0, 0.5, 0], ["F", "4e", 0.25, 0.25, 0], ["F", "4i", 0.1726, 0, 0.3921], ["F", "8j", 0.0547, 0.2232, 0.6657]], "relaxed_in": "r²SCAN", "starting_structure": "a calculated one from the Alexandria database"}, "ground_state": {"method": "r²SCAN", "program": "dft", "energy_above_hull_meV_per_atom": 39, "magnetic_order": "antiferromagnetic", "kind_of_order_is_decided_in_this_method": false}, "notes_on_the_results": {"notes": ["It isn't an altermagnet, since a translation takes one spin's atoms to the other's, which makes the two spins' bands the same at every k-point. None of the orders that were searched is one.", "The remaining notes are on the crystal's structure and ground state.", "The crystal's relaxation began in space group P-3m1 with 15 atoms in the primitive cell, and didn't keep that symmetry.", "The magnetic order is undecided, since the lowest states are too close to rank with confidence.", "Without a U, the gap in r²SCAN of a compound with moments on an open d shell can be several times too narrow.", "The ground state leaves out spin–orbit coupling, which is strong on Rh, and can change or remove the moments, and with them the order and any gap."]}}